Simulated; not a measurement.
{"what": "One Ar atom of 50 eV hits Si(111), with one H on each top Si atom, along the normal, as an ion from a plasma would", "aimed_at": "a point 0.1 Å from the highest Si atom", "series": "Other records change one of the energy, the projectile, the angle, the aim and the surface.", "method": "Born–Oppenheimer dynamics on r²SCAN forces from plane-wave PAW DFT in VASP, at a cutoff of 400 eV, with the PAW files Si_GW, H_GW and Ar_GW, one k-point off Γ, Gaussian smearing of 0.08 eV and no dipole correction. Our script moved the atoms by velocity Verlet, with a varying time step. The slab was relaxed in r²SCAN, to forces of 0.02 eV/Å, and starts at rest, with no thermal or zero-point motion. The Ar arrives as a neutral atom with 50 eV far from the surface, and stands for an ion that has been neutralised on its way in. The atoms at the slab's back are on weak springs, with friction and a mass of at least 16 daltons, so that they take up the shock as a deep solid would. Atoms over 4.3 Å to the side of the first contact have a weaker friction, which takes up what would have spread sideways, unless the projectile has touched them or they're off their sites. Spin-polarised states are tried as atoms come loose. They're also tried every 70 steps while a bond is broken. If a trial's state is lower, and the atom or group that gains the moment is loose, that gets the difference back as motion, having been pulled back by too high a state. Otherwise the difference is lost. Whatever comes clear of the slab is taken out of the cell, and its energy is corrected for the rest of its way by calculating it and the slab apart. The run ends 60 fs after the last atom had 1 eV or was on its way out, or at a limit of time or steps. It goes on for up to 510 fs after the hardest collision while a halogen, or a projectile heavier than He, is driven in and most of the energy is potential, since it may then rebound. If a bond has changed, an atom other than H is over 2 Å from its place, or the slab has gained or lost an atom, it's then relaxed with its back held, which is a sudden quench. Any fall to another spin state that VASP made by itself, between trials, counts in the total's error.", "surface": "The slab was cut from the bulk crystal, with 3 bilayers and an H-capped back. The lowest bilayer and its H are held. For this impact it was thickened by 3.1 Å of its crystal. The cell is Si₇₂H₁₈, over 115 Å², and 13.2 Å thick. Here only 27 atoms count as its back, and the rest are free.", "known_errors": "This is one trajectory, and no yield or mean. The first collision changes smoothly with the aim and the energy, but what leaves and what damage stays can change wholly with a shift of a few tenths of an Å, as a real surface's vibrations would bring. The surface is undamaged, where one under a plasma is soon disordered. The electrons stay in their ground state, so an ion's neutralisation energy and any heating of the electrons are left out. Along the part of its path that lies no more than 1 Å outside the slab, Lindhard and Scharff's formula puts the projectile's loss to them at 1.3 eV (3% of its energy), which is only a rough guide for so slow an atom. The usual cells' sizes and frictions were tested with the learned potential NEP89 and a ZBL repulsion, on 780 impacts of Ar at 25 to 75 eV on 13 surfaces, against cells of about 800 to 1,500 atoms, which for the amorphous ones were wider but no deeper. The projectile's fate was the same in 97%, and the energy that it kept differed by a mean 0.4% of the impact's. Where either cell lost an atom off its top, both lost as many in about 70%. The counts of broken bonds differed by 28% of their mean. This sort of impact hasn't been checked against measurements.", "depths": "Depths count down from the host's top, which is the highest atom of its own elements in the slab at rest, outside any loose molecule, and are negative above that. Bonds are judged by distance.", "first_atoms_near_the_line_of_flight_in_r²SCAN": [{"atom": "H", "depth_Å": -1.5, "off_the_line_by_Å": 0.1, "bonded_to": "1 Si", "its_shortest_bond_Å": 1.5, "Bader_charge_e": -0.62}, {"atom": "Si", "depth_Å": 0.0, "off_the_line_by_Å": 0.1, "bonded_to": "3 Si and 1 H", "its_shortest_bond_Å": 1.5, "Bader_charge_e": 0.55}, {"atom": "Si", "depth_Å": 7.03, "off_the_line_by_Å": 0.1, "bonded_to": "4 Si", "its_shortest_bond_Å": 2.35}, {"atom": "Si", "depth_Å": 9.38, "off_the_line_by_Å": 0.1, "bonded_to": "4 Si", "its_shortest_bond_Å": 2.35}], "the_hardest_collision": {"about": "The step with the greatest force on the projectile, before anything had left. Its potential energy counts from the slab at rest and the projectile far away, and is a single point in each method on r²SCAN's structures. ", "fs": 17.4, "depth_Å": -1.99, "nearest_atom": "H", "distance_Å": 1.12, "r²SCAN_force_eV_per_Å": 28.5, "the_projectile's_kinetic_energy_eV": 32.91, "potential_energy_eV": {"r²SCAN": 12.82, "r²SCAN+rVV10": 12.71, "PBEsol": 12.24, "RPBE": 12.96}, "the_methods'_spread": "0.72 eV, which is 1% of the impact's energy"}, "afterwards": {"about": "The slab was relaxed in r²SCAN to forces of 0.06 eV/Å, which can leave a few tenths of an eV of strain. The lasting energy is that of this slab, and of each atom or group that was taken out, relaxed and at rest, over the untouched slab's and the free projectile's. The other methods' are single points on r²SCAN's structures. One k-point couples the damage to its periodic images, so each method's value includes +0.20 eV, by which a shifted 2×2 mesh changes r²SCAN's on the same structures.", "lasting_energy_eV (negative is downhill)": {"r²SCAN": 10.0, "r²SCAN+rVV10": 9.93, "PBEsol": 8.74, "RPBE": 9.06}, "methods_on_its_sign": "they agree", "starting_places_with_no_like_atom_within_1_Å": "1 Si and 1 H", "net_moment_before_and_after_μB": [0.0, 1.0], "the_furthest_moves_of_over_1_Å": ["Si from -0.09 -0.03 0.00 to -0.20 -0.18 -6.95", "Si from -0.09 -0.03 -7.03 to 1.47 1.30 -7.75"]}, "starting_structure": {"about": "36 atoms at and beneath the first contact, relaxed in r²SCAN. All places are in Cartesian Å, with x and y from the aim, and z from the host's top. The line of flight crosses x = y = 0 at z = 0.00.", "cell": [[5.766, 9.986, 0.0], [-11.531, 0.0, 0.0], [0.0, 0.0, 27.2]], "r²SCAN_gap_on_these_k-points_eV": 1.71, "atoms": ["H -0.09 -0.03 1.50", "H 3.75 -0.03 1.50", "H 1.83 3.29 1.50", "H 1.83 -3.36 1.50", "H -2.02 3.30 1.50", "H -2.02 -3.36 1.50", "H -3.94 -0.03 1.50", "Si -0.09 -0.03 0.00", "Si 3.75 -0.03 0.00", "Si 1.83 3.29 0.00", "Si 1.83 -3.36 0.00", "Si -2.02 3.29 0.00", "Si -2.02 -3.36 0.00", "Si -3.94 -0.03 0.00", "Si 1.83 1.08 -0.76", "Si -0.09 -2.25 -0.76", "Si -2.02 1.08 -0.76", "Si 3.75 -2.25 -0.76", "Si -0.09 4.41 -0.76", "Si -3.94 -2.25 -0.76", "Si 5.67 1.08 -0.76", "Si 3.75 4.41 -0.76", "Si 1.83 -5.58 -0.76", "Si 1.83 1.08 -3.11", "Si -0.09 -2.25 -3.11", "Si -2.02 1.08 -3.11", "Si 3.75 -2.25 -3.11", "Si -0.09 4.40 -3.11", "Si -3.94 -2.25 -3.11", "Si 5.67 1.08 -3.11", "Si -0.09 2.19 -3.90", "Si -3.94 2.19 -3.90", "Si 1.83 -1.14 -3.90", "Si -2.02 -1.14 -3.90", "Si 3.75 2.19 -3.90", "Si -0.09 -4.47 -3.90"]}, "run_times": ["r²SCAN relaxation in VASP (90 atoms): 266 s on 32 vCPUs (AMD EPYC).", "single points of a free atom or molecule in VASP, in several spin states (r²SCAN), 2 runs (1 atoms): 30 to 32 s each on 16 vCPUs (AMD EPYC).", "a leg of a r²SCAN trajectory in VASP, 3 runs (91 atoms): 3,521 to 7,317 s each on 32 vCPUs (AMD EPYC).", "r²SCAN relaxation in VASP, after an impact (89 atoms): 1,254 s on 32 vCPUs (AMD EPYC).", "single points in VASP (r²SCAN, r²SCAN+rVV10, PBEsol, RPBE), 3 runs (89 to 91 atoms): 169 to 252 s each on 32 vCPUs (AMD EPYC, Intel Xeon).", "single points of a free atom or molecule in VASP, in several spin states (r²SCAN, r²SCAN+rVV10, PBEsol, RPBE), 2 runs (1 atoms): 54 to 65 s each on 16 vCPUs (AMD EPYC).", "single point in VASP (r²SCAN), 2 runs (89 to 90 atoms): 212 to 348 s each on 32 vCPUs (AMD EPYC).", "r²SCAN single point in VASP, with Bader's charges by critic2 (90 atoms): 190 s on 32 vCPUs (AMD EPYC)."]}